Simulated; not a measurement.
{"formula": "MnPd2Ag", "space_group": "I4/mmm", "property": "orbital make-up of the electronic states", "method": {"name": "r²SCAN, with Löwdin's projections of the states", "program": "our DFT code", "known_error": "In our tests on 61 crystals, our DFT code and VASP agreed within 0.05 eV on a centre and 1 point on a share nine times in ten, but another choice of orbitals often changes a share by 10 to 60% of itself, and typically moves a centre by 0.1 eV, or by 0.3 for an early metal's d and 0.7 for a metal's p."}, "notes": ["Our DFT code projects the states on free atoms' orbitals, made orthogonal by Löwdin's method, and our own script averages over energy, so counts and shares are approximate.", "A shell's centre is the mean energy of the middle 80% of its filled states, over all its element's atoms, and its marks are the means around their 10% and 90% points. Its count includes its share of the bonds, so a formally empty shell has one too.", "Energies are from the Fermi level, and states are counted down to −12 eV. A shell may have gaps between its marks, so its centre is a mean and needn't be a level. Weight in a distant band can pull a mark far out, and the centre too.", "Densities of states are of both spins, and are converged to about 5%, except beside narrow peaks and in dips. Those at the Fermi level are averaged over about 0.1 eV, so beside a steep edge they take in its tail.", "The remaining notes are on the crystal's structure and ground state.", "r²SCAN can give a metal moments that are too large, or that the real one lacks, and can choose the wrong order."], "caution": "Some of these results are doubtful; see the notes after them.", "values": {"filled_shells": {"Mn 3d": {"electrons_per_atom": 5.4, "centre_eV": -3.14, "lower_mark_eV": -4.8, "upper_mark_eV": -1.4}, "Pd 4d": {"electrons_per_atom": 9.5, "centre_eV": -2.5, "lower_mark_eV": -4.7, "upper_mark_eV": -1.0}, "Ag 4d": {"electrons_per_atom": 9.8, "centre_eV": -4.65, "lower_mark_eV": -5.5, "upper_mark_eV": -2.2}}, "states_at_the_fermi_level_per_eV_per_atom": 0.32, "mean_states_per_eV_per_atom_in_ranges_from_the_fermi_level": {"−1.5 to 0 eV": 0.98, "−0.3 to 0 eV": 0.34, "0 to 0.3 eV": 0.36, "0 to 1.5 eV": 0.26}, "shares_at_the_fermi_level_percent": {"Pd 4d": 24, "Mn 3d": 17, "Ag 4d": 5, "the rest": 54}, "states_at_the_fermi_level_per_eV_per_atom_of_its_element": {"Mn 3d": 0.22, "Pd 4d": 0.16, "Ag 4d": 0.06}}, "structure": {"cell": {"a": 4.1, "c": 7.382}, "sites": [["Mn", "2a", 0, 0, 0], ["Pd", "4d", 0, 0.5, 0.25], ["Ag", "2b", 0, 0, 0.5]], "relaxed_in": "r²SCAN", "starting_structure": "a calculated one from the Alexandria database"}, "ground_state": {"method": "r²SCAN", "program": "our DFT code", "energy_above_hull_meV_per_atom": 45, "magnetic_order": "antiferromagnetic"}, "notes_on_the_results": {"notes": ["Within 1.5 eV of the Fermi level the density of states, per eV and atom and averaged over about 0.1 eV, is highest (1.74) at −1.45 eV. Within 1.5 eV of the Fermi level it is lowest (0.12) at +0.85 eV.", "The rest of the states lies in shells that aren't named, such as most elements' outer s, or in no orbital, as between the atoms. At the Fermi level it is so large that the named shells are a poor description. Most metals' empty p shells aren't projected on, so their neighbours' counts and shares take in part of that weight.", "The remaining notes are on the crystal's structure and ground state.", "The crystal's relaxation began in space group Fm-3m with 4 atoms in the primitive cell, and didn't keep that symmetry.", "Against the structure on which the magnetic orders were first compared, the lowest one's relaxation strains the crystal by up to 16.0%."]}, "run_times": {"this_property": ["Our DFT code, r²SCAN single point with density of states (8 atoms, 405 k-points, 2,304-point k-mesh for the density of states, spin-polarised): 28 s on 16 vCPUs (Intel Xeon)."]}}